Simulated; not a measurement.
{"formula": "Cd4SeS3", "space_group": "R3m", "property": "point defect", "of": {"defect": "V on Cd's site", "site": ["Cd", "3a", 0, 0, 0]}, "method": {"name": "r²SCAN+rVV10 supercell at one k-point, searched from several starting structures in PBEsol, corrected for its size, and set against HSE06's band edges", "program": "VASP 6.6.1, with our DFT code for the band edges and the permittivity, and pydefect 0.10.1 for the correction", "known_error": "Twenty-nine levels of Ti to Cu, nearly all in tetrahedral semiconductors, were 0.2 eV from measured ones on average, but both in gaps of over 3.5 eV were 0.8 too high; formation energies were 0.5 eV off for Schottky and Frenkel pairs, nearly all in halides, and a like calculation of neutral oxygen vacancies was 0.8 eV off."}, "notes": ["Charges from +3 to −1 were calculated, in a supercell of 56 atoms whose images lie 11.1 Å apart. There, at one mean-value k-point, away from Γ, VASP relaxed 26 defect structures with PBEsol, and then, with r²SCAN+rVV10, the best at each charge that the defect held. A relaxation stops, often at its first step in the second functional, once it is predicted to gain under 4 meV more in the first or 8 meV in the second, and that gain is counted. One that runs out of steps may have up to 50 meV left. The size correction (after Kumagai and Oba) uses a static permittivity of 9.2. Of three sites it is on the one that is lowest at a charge of +3, by 0.13 and 0.23 eV in PBEsol. Its other charges were started only there, and on another site its levels may differ. Of the four sites that Cd has, only three were calculated.", "Where V has a partly filled d or f shell, its levels are less sure, since r²SCAN misplaces such a shell.", "The remaining notes are on the crystal's structure and ground state.", "The gap in r²SCAN+rVV10 is typically 20 to 30% too narrow, by our tests."], "caution": "Some of these results are doubtful; see the notes after them.", "structure": {"cell": {"a": 4.179, "c": 40.993}, "sites": [["Cd", "3a", 0, 0, 0], ["Cd", "3a", 0, 0, 0.2447], ["Cd", "3a", 0, 0, 0.4964], ["Cd", "3a", 0, 0, 0.7481], ["Se", "3a", 0, 0, 0.3091], ["S", "3a", 0, 0, 0.0617], ["S", "3a", 0, 0, 0.5582], ["S", "3a", 0, 0, 0.8099]], "relaxed_in": "r²SCAN+rVV10", "starting_structure": "a calculated one from the Alexandria database"}, "values": {"host_band_gap_eV": 1.71, "stable_charges": [1, 0], "transition_levels": [{"charges": "+1/0", "above_valence_band_eV": 1.5, "below_conduction_band_eV": 0.21}], "formation_energy_with_fermi_level_at_valence_band_top_eV": {"+3": 0.36, "+2": -0.06, "+1": -0.14, "0": 1.36}, "formation_energy_with_fermi_level_in_mid_gap_eV": 0.72, "growth_for_these_energies": {"favours_the_defect": "most", "chemical_potentials_from_elements_at_0_K_eV": {"V": -1.1, "Cd": 0.0}, "in_equilibrium_with": ["the phases into which the crystal would decompose, in its place", "solid CdSe from the Materials Project", "solid VS from the Materials Project"]}, "unpaired_electrons": {"+1": 2, "0": 3}, "capture_of_a_carrier": {"charge_before": 0, "captures": "hole", "zero_phonon_line_eV": 1.5, "relaxation_energy_eV": 0.4, "mean_phonon_energy_meV": 25, "huang_rhys_factor": 16.0, "classical_barrier_to_nonradiative_capture_eV": 0.75, "emission_peak_if_radiative_eV": 1.1, "emission_width_at_300_K_eV": 0.35}}, "ground_state": {"method": "r²SCAN+rVV10", "program": "our DFT code", "energy_above_hull_meV_per_atom": 7, "magnetic_order": "none"}, "notes_on_the_results": {"notes": ["Aligned by the mean electrostatic potential, HSE06's valence-band top lies 0.31 eV below r²SCAN+rVV10's, and its conduction-band bottom 0.26 eV above r²SCAN+rVV10's, whose gap is 1.15 eV with the supercell's settings. Unless it is said below, a deep level stays put while those edges move, so its depth changes by that edge's shift.", "At a charge of +1, with two unpaired electrons and 91% of the atoms' spin on one V, it has 1 S at 2.34 Å and 3 Se at 2.44 Å, where Cd had 1 S at 2.53 Å and 3 Se at 2.61 Å. At a charge of 0, with three unpaired electrons and 93% of the atoms' spin on one V, it has 1 S at 2.39 Å and 3 Se at 2.52 Å, where Cd had 1 S at 2.53 Å and 3 Se at 2.61 Å.", "These energies put the crystal 7 meV per atom above its competing phases of other formulas, which is within the functional's error, so it is taken as level with them, which narrows the chemical potentials' range or fixes them.", "At a charge of 0 the defect can capture a hole from the valence-band top, which frees 1.50 eV. The atoms then move, by 3.5 amu^½ Å in mass-weighted distance, and give 0.40 eV to phonons, so the emission peaks at 1.10 eV. Of that relaxation, 0.11 eV is the correction for the cell's size, mostly for the ions' polarisation beyond it. The motion and its forces are only those within the cell. By the forces that set off that motion, the phonons' mean energy is 25 meV, and so the Huang–Rhys factor is 16. That makes the band 0.24 eV wide at half its height in the cold, and 0.35 eV at 300 K. The two states' parabolas cross 0.75 eV up, which is the classical barrier to capture without light. Any error in HSE06's gap passes into these energies. Stiff modes rule the phonons' mean energy, so the Huang–Rhys factor is a lower bound. This isn't the light of a transition within V's own d or f shells, which wasn't calculated. In our tests in GaN, this method's emission peaks were 0.15 to 0.9 eV too low.", "With the Fermi level less than 0.14 eV above the valence-band top its energy is below zero, so it would form until it had pushed the Fermi level back.", "Places off the site weren't searched at a charge of +3, and so small an ion may lie lower at one. Only the nearest neighbours are listed, so longer bonds may be left out.", "The remaining notes are on the crystal's structure and ground state.", "Another structure of this formula, one from Alexandria in space group Pmn2_1, lies 5 meV per atom below the crystal."]}, "run_times": {"this_property": ["Our DFT code, r²SCAN single point, 2 runs (8 atoms): 6 s (64 k-points) and 13 s (196 k-points) on 4 vCPUs (AMD EPYC).", "Our DFT code, r²SCAN single point with band energies, 3 runs (8 atoms): from 8 s (64 k-points, bands at 7 k-points) to 15 s (64 k-points, bands at 41 k-points) on 4 vCPUs (AMD EPYC), summing to 33 s.", "Our DFT code, HSE06 single point (8 atoms, 100 k-points): 40 s on 16 vCPUs (AMD EPYC).", "Our DFT code, r²SCAN DFPT Γ-point phonons, permittivity and Born charges with their ground state (8 atoms, 128 k-points, 432-point k-mesh for the density and further k-points of its own for the field's response): 83 s on 16 vCPUs (AMD EPYC).", "pydefect, finite-size charge corrections, 27 runs: 2 to 3 s each on 4 vCPUs, summing to 57 s.", "Its runs, timed or not, include those on the perfect crystal, and any on an element, but not those behind its hull of competing phases."]}}